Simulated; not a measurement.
{"formula": "(B2H4Br2)(H2)", "space_group": "P-1", "property": "refractive index and optical absorption", "method": {"name": "r²SCAN+rVV10 by independent particles, moved to HSE06's gap, without excitons, local fields, phonons or spin–orbit coupling", "program": "dft", "known_error": "In our tests on three crystals of molecules or rare-gas atoms the refractive index was 6 to 9% too high, partly because their relaxed cells are denser than the measured ones."}, "notes": ["Local fields, which are strong in a molecule or a molecular ion, would lower the index most along its bonds, and can halve the birefringence.", "The onsets rest on HSE06's gap, which is too narrow in such crystals, and leave out excitons, which lower a real edge and so take back much of that error, or reverse it. In our two tests, that gap lay 0.3 and 0.4 eV above the measured edge of absorption.", "Coordinates of k are in the reciprocal axes of the conventional cell.", "The remaining notes are on the crystal's structure and ground state.", "In a crystal of molecules, the gap in r²SCAN+rVV10 was typically 35 to 45% narrower than by G₀W₀ in our tests."], "values": {"refractive_index_at_long_wavelengths": 1.63, "electronic_permittivity": 2.65, "refractive_index_at_589_nm": 1.65, "refractive_index_at_589_nm_by_polarisation": {"at 23° from a": 1.56, "at 36° from c": 1.59, "at 52° from b": 1.81}, "birefringence_at_long_wavelengths": 0.227, "birefringence_at_589_nm": 0.249, "abbe_number": 36, "onset_of_direct_absorption_at_1_per_μm_eV": 5.2, "onset_above_band_gap_eV": 0.04, "onset_of_direct_absorption_at_10_per_μm_eV": 5.48, "direct_absorption_at_589_nm_per_μm": 0, "efficiency_of_an_ideal_solar_cell_0.5_μm_thick_by_direct_absorption_percent": 0.0}, "structure": {"cell": {"a": 4.337, "b": 4.865, "c": 7.564, "alpha": 75.08, "beta": 77.21, "gamma": 88.5}, "sites": [["B", "2i", 0.1434, 0.3704, 0.0042], ["H", "2i", 0.1379, 0.6263, 0.0359], ["H", "2i", 0.3417, 0.3677, 0.8693], ["H", "2i", 0.4745, 0.4337, 0.4904], ["Br", "2i", 0.141, 0.0858, 0.2378]], "relaxed_in": "r²SCAN+rVV10", "starting_structure": "a calculated one from the Open Quantum Materials Database"}, "ground_state": {"method": "r²SCAN+rVV10", "program": "dft", "energy_above_hull_meV_per_atom": 0, "magnetic_order": "none"}, "notes_on_the_results": {"notes": ["Every transition is moved up by 0.84 eV, which makes the least direct gap 5.20 eV, as in HSE06. The band gap in HSE06 is 5.16 eV, and without phonons nothing is absorbed between the two.", "The transition across r²SCAN+rVV10's least direct gap, at a point near k = (0.05, 0.4, −0.26), is weak: its Kane energy 2|p|²/m is 0.63 eV, as a mean over polarisations. No transition at that point up to 3.0 eV higher has a mean Kane energy of 1 eV.", "Some polarisation reaches 1 per μm at 5.20 eV, and at 5.53 eV all of them do, a spread of 0.33 eV. The first polarisation lies at 33° from b and the last at 26° from c, 84° apart.", "Up to 12 eV, the mean ε₂, smoothed by 0.1 eV, has peaks of 1.7 at 6.7 eV, 4.8 at 9.6 eV and 3.9 at 11.0 eV."]}, "run_times": {"this_property": ["HSE06 single point with band energies (10 atoms, 40 k-points, bands at 6 k-points): 12 s on 16 vCPUs (Intel Xeon).", "r²SCAN+rVV10 single point with independent-particle optics (10 atoms, 120 k-points, 60-point k-mesh for the optics, 45 bands, k·p interpolation between the k-points): 40 s on 4 vCPUs (Intel Xeon).", "r²SCAN+rVV10 single point with independent-particle optics (10 atoms, 120 k-points, 1 k-point for the optics, 19 empty bands): 17 s on 4 vCPUs (Intel Xeon).", "Together these used 7.0 vCPU-minutes."]}}